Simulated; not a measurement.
{"material": "C2/c Cu₆Sn₅(001) on I4/mcm Cr₅B₃(101)", "family": "joints between two conductors", "design": {"substrate": "Cr5B3", "film": "Cu6Sn5", "fit": 1}, "method": "One abrupt interface between two stoichiometric slabs in vacuum, at 0 K, with the film strained to the substrate. Indices are on the axes of each space group's standard setting. Each crystal was relaxed beforehand in r²SCAN+rVV10 in VASP. The learned potential PET-MAD ranked its faces and endings, and with D3 chose the arrangement, and but for magnetic metals and some other magnets set the film's thinning and inner displacements and each slab's far face, which DFT holds as they are. r²SCAN+rVV10 in our DFT code (PAW, 480 eV, dipole correction) relaxed up to 6 Å on each side of the interface, and the same atoms of each slab alone, for up to three pairs of endings. The values are those of the pair with the highest work of separation less the cost of its two cuts, which is the potential's less what the bare slabs gain in DFT.", "check_against_measurements": {"summary": "The works were compared with published values for 30 pairs. The 6 pairs of solid elements, whose values rest on estimated surface energies, were 0.27 J/m² off (root mean square), but the 24 of a metal on a carbide, nitride or boride, mostly measured as liquid drops and then raised by 28% (the median by which the solid metals' calculated surface energies exceed their liquids' measured surface tensions), were 1.3 J/m² too high on average, and their differences hardly beat predicting none (1.15 against 1.26 J/m²). The work functions of 41 faces, nearly all of elements, were 0.31 eV off, and 0.11 eV too low on average. Works between other compounds, and the distance, are unchecked. About a fifth of the library was added after this comparison: most of its magnets, ordered alloys and semimetals, every crystal of over 24 atoms, and those with Pr, Nd or a noble gas.", "properties": {"work of separation": {"bar": "missed, with an error in a change of 1.18 J/m², against a bar of 0.45 and 1.44 for predicting no change", "least_change_taken_as_resolved": "1.45 J/m²"}, "contact potential": {"bar": "missed, with an error in a change of 0.41 eV, against a bar of 0.30 and 0.82 for predicting no change", "least_change_taken_as_resolved": "0.45 eV"}}}, "warnings": ["Nothing tests how far the two crystals would react in time, or whether this interface could be grown. Other faces, endings or oxygen contents can give very different values."], "caution": "Some of these results are doubtful; see the notes after them.", "substrate": {"formula": "Cr5B3", "space_group": "I4/mcm", "lattice_lengths_A": [5.404, 5.404, 9.836], "face": "(101)", "cells_in_the_ending": 1, "outer_planes_before_relaxing": "Cr, B at 0.3 Å, Cr₃ at 0.9 Å, B at 1.4 Å", "on_the_relaxed_bare_face": "each element's outermost atom lies at a depth of 0.0 Å for Cr and 0.1 Å for B", "bare_work_function_eV": 4.54}, "film": {"formula": "Cu6Sn5", "space_group": "C2/c", "lattice_lengths_A": [10.944, 7.237, 9.824], "face": "(001)", "cells_in_the_ending": 1, "outer_planes_before_relaxing": "Cu, Sn at 0.3 Å, Cu at 0.9 Å, CuSn at 1.4 Å", "on_the_relaxed_bare_face": "each element's outermost atom lies at a depth of 0.0 Å for Sn and 0.1 Å for Cu", "note": "The lattice lengths are the unstrained crystal's, and the bare levels the strained film's.", "bare_work_function_eV": 4.49}, "fit": "3 cells of Cu₆Sn₅(001) on 4 of Cr₅B₃(101), with [100] along [010], in 121.3 Å² and 259 atoms; the film is strained by +3.4% and −1.2% in the plane and −1.0% along its normal", "values": {"work_of_separation_J_per_m2": 3.22, "shortest_distance_across_A": 2.09, "contact_potential_eV": -0.05}, "standard_errors": {"contact_potential_eV": 0.19, "shortest_distance_across_A": 0.03}, "definitions": {"work_of_separation_J_per_m2": "The energy to part the interface into two relaxed slabs, with the film still strained.", "shortest_distance_across_A": "The shortest distance between an atom of the substrate and one of the film.", "contact_potential_eV": "The film's work function less the substrate's, on the bare faces that join.", "standard_errors": "Rough allowances for tied endings, a field in a slab, charge in r²SCAN's bands or a semimetal's gap on the k-mesh. They aren't statistical, and leave out the method's own error."}, "search": ["the learned potential PET-MAD, with D3's dispersion, relaxed 108 placings of 9 pairs of endings, and has a work of separation of 3.38 J/m² for this one", "Cr₅B₃ ends, before relaxing and in one cell of its face, in Cr, B at 0.3 Å, Cr₃ at 0.9 Å, B at 1.4 Å", "Cu₆Sn₅ ends, before relaxing and in one cell of its face, in Cu, Sn at 0.3 Å, Cu at 0.9 Å, CuSn at 1.4 Å"], "other_endings": ["in the same DFT with Cr₅B₃ ending in B, Cr₃ at 0.6 Å, B at 1.1 Å, Cr at 1.4 Å, which ranks 0.01 J/m² behind: contact potential −0.44 eV and work of separation 3.22 J/m², with a bare work function of 4.93 eV for Cr₅B₃ and Cu–B nearest across (its joined cell's furthest atom, of Cu, moved 1.74 Å; less sure, for a rearranged joined cell)", "in the same DFT with Cr₅B₃ ending in B, Cr₃ at 0.6 Å, B at 1.1 Å, Cr at 1.4 Å and Cu₆Sn₅ ending in Cu, CuSn at 0.9 Å, Sn at 1.3 Å, Cu at 2.1 Å, which ranks 0.30 J/m² behind: contact potential −0.44 eV and work of separation 2.97 J/m², with a bare work function of 4.93 eV for Cr₅B₃, a bare work function of 4.48 eV for Cu₆Sn₅ and Cu–B nearest across (its joined cell's furthest atom, of Sn, moved 1.80 Å; less sure, for a rearranged joined cell and a rearranged bare slab)", "another pair of endings ties with the first, in this ranking or in the potential's alone, so its values could have come first"], "bonding": "shortest distance across 2.09 Å (Cu–B, the film's atom first); contacts within 1.17 times their covalent radii and 0.7 Å of both atoms' shortest: Cu–B 6.6 per nm² at 2.09–2.45 Å, Sn–B 2.5 per nm² at 2.38–2.56 Å, Cu–Cr 23.9 per nm² at 2.45–3.07 Å, Sn–Cr 17.3 per nm² at 2.49–3.15 Å", "structure": {"cell_A": [[10.809, 0.0, 0.0], [5.404, 11.223, 0.0], [0.0, 0.0, 38.4]], "symbols": "B Cr B Cr Cr Cr B Cr B Cr B Cr Cr Cr B Cr B Cr B Cr Cr Cr B Cr B Cr B Cr Cr Cr B Cr B Cr B Cr Cr Cr B Cr B Cr B Cr Cr Cr B Cr B Cr B Cr Cr Cr B Cr B Cr B Cr Cr Cr B Cr B Cr B Cr Cr Cr B Cr B Cr B Cr Cr Cr B Cr B Cr B Cr Cr Cr B Cr B Cr B Cr Cr Cr B Cr B Cr B Cr Cr Cr B Cr B Cr B Cr Cr Cr B Cr B Cr B Cr Cr Cr B Cr B Cr B Cr Cr Cr B Cr B Cr B Cr Cr Cr B Cr B Cr B Cr Cr Cr B Cr B Cr B Cr Cr Cr B Cr B Cr B Cr Cr Cr B Cr Sn Cu Sn Cu Sn Cu Cu Sn Cu Sn Cu Sn Cu Sn Cu Sn Cu Cu Sn Cu Sn Cu Sn Cu Sn Cu Sn Cu Cu Sn Cu Sn Cu Sn Cu Sn Cu Sn Cu Cu Sn Cu Sn Cu Sn Cu Sn Cu Sn Cu Cu Sn Cu Sn Cu Sn Cu Sn Cu Sn Cu Cu Sn Cu Sn Cu Sn Cu Sn Cu Sn Cu Cu Sn Cu Sn Cu Sn Cu Sn Cu Sn Cu Cu Sn Cu Sn Cu Sn Cu Sn Cu Sn Cu Cu Sn Cu Sn Cu", "substrate_atoms": 160, "positions_from_the_learned_potential_A": [[2.81, 2.64, 6.62], [6.5, 3.91, 6.78], [4.78, 0.12, 6.96], [3.6, 4.36, 7.46], [2.76, 0.44, 7.43], [4.44, 2.13, 7.72], [0.67, 0.78, 7.89], [1.76, 2.59, 8.4], [5.39, 3.92, 8.67], [7.19, 5.24, 9.03], [3.32, 1.4, 9.32], [1.75, 0.03, 9.71], [5.41, 1.71, 9.86], [3.62, 3.43, 10.0], [2.06, 2.02, 10.43], [6.33, 3.84, 10.73], [2.71, 5.18, 11.05], [3.63, 0.9, 11.37], [4.77, 2.7, 11.67], [0.93, 1.3, 12.11], [2.7, 3.01, 12.23], [4.48, 4.72, 12.35], [6.04, 3.31, 12.79], [7.19, 5.11, 13.09], [2.7, 0.84, 13.41], [4.47, 2.18, 13.72], [3.34, 4.0, 14.03], [1.78, 2.59, 14.45], [5.41, 4.29, 14.59], [0.93, 0.38, 14.7], [7.49, 4.6, 15.16], [3.61, 0.76, 15.44], [5.39, 2.12, 15.73], [3.61, 3.47, 16.08], [4.77, 5.3, 16.41], [6.31, 3.87, 16.74], [10.79, 0.12, 16.96], [1.85, 1.72, 16.88], [3.23, 0.16, 17.63], [4.26, 2.01, 17.56], [5.51, 8.25, 6.62], [9.2, 9.52, 6.78], [7.49, 5.73, 6.96], [6.3, 9.97, 7.46], [5.46, 6.05, 7.43], [7.14, 7.74, 7.72], [3.37, 6.39, 7.89], [4.46, 8.2, 8.4], [8.09, 9.53, 8.67], [9.89, 10.85, 9.03], [6.03, 7.01, 9.32], [4.46, 5.64, 9.71], [8.11, 7.32, 9.86], [6.32, 9.04, 10.0], [4.76, 7.63, 10.43], [9.03, 9.46, 10.73], [5.41, 10.79, 11.05], [6.33, 6.51, 11.37], [7.47, 8.31, 11.67], [3.63, 6.91, 12.11], [5.4, 8.62, 12.23], [7.18, 10.33, 12.35], [8.75, 8.92, 12.79], [9.89, 10.73, 13.09], [5.4, 6.46, 13.41], [7.18, 7.79, 13.71], [6.04, 9.6, 14.03], [4.49, 8.2, 14.49], [8.1, 9.9, 14.59], [3.64, 6.01, 14.72], [10.18, 10.21, 15.16], [6.35, 6.4, 15.43], [8.13, 7.71, 15.7], [6.33, 9.04, 16.06], [7.42, 10.87, 16.46], [8.99, 9.46, 16.7], [13.5, 5.72, 16.94], [4.51, 7.31, 17.04], [6.06, 5.92, 17.47], [7.3, 7.58, 17.64], [8.21, 2.64, 6.62], [11.91, 3.91, 6.78], [10.19, 0.12, 6.96], [9.0, 4.36, 7.46], [8.17, 0.44, 7.43], [9.84, 2.13, 7.72], [6.07, 0.78, 7.89], [7.16, 2.59, 8.4], [10.79, 3.92, 8.67], [12.59, 5.24, 9.03], [8.73, 1.4, 9.32], [7.16, 0.03, 9.71], [10.81, 1.71, 9.86], [9.03, 3.43, 10.0], [7.47, 2.02, 10.43], [11.73, 3.84, 10.73], [8.11, 5.18, 11.05], [9.03, 0.9, 11.37], [10.17, 2.7, 11.67], [6.33, 1.3, 12.11], [8.11, 3.01, 12.23], [9.88, 4.72, 12.35], [11.44, 3.31, 12.78], [12.59, 5.12, 13.08], [8.1, 0.84, 13.42], [9.88, 2.18, 13.73], [8.75, 3.98, 14.05], [7.19, 2.57, 14.49], [10.81, 4.3, 14.58], [6.34, 0.38, 14.75], [12.89, 4.63, 15.13], [9.03, 0.8, 15.47], [10.81, 2.13, 15.74], [9.04, 3.44, 16.11], [10.19, 5.28, 16.41], [11.74, 3.88, 16.72], [5.33, 0.06, 16.99], [7.15, 1.67, 17.03], [8.75, 0.35, 17.53], [10.01, 2.01, 17.79], [10.91, 8.25, 6.62], [14.61, 9.52, 6.78], [12.89, 5.73, 6.96], [11.71, 9.97, 7.46], [10.87, 6.05, 7.43], [12.54, 7.74, 7.72], [8.77, 6.39, 7.89], [9.86, 8.2, 8.4], [13.5, 9.53, 8.67], [15.29, 10.85, 9.03], [11.43, 7.01, 9.32], [9.86, 5.64, 9.71], [13.51, 7.32, 9.86], [11.73, 9.04, 10.0], [10.17, 7.63, 10.43], [14.43, 9.46, 10.73], [10.81, 10.79, 11.05], [11.73, 6.51, 11.37], [12.87, 8.31, 11.67], [9.03, 6.91, 12.11], [10.81, 8.62, 12.23], [12.58, 10.33, 12.35], [14.15, 8.93, 12.8], [15.28, 10.73, 13.1], [10.81, 6.45, 13.4], [12.58, 7.8, 13.73], [11.45, 9.6, 14.06], [9.9, 8.19, 14.47], [13.51, 9.9, 14.63], [9.05, 5.98, 14.71], [15.58, 10.22, 15.17], [11.74, 6.42, 15.43], [13.53, 7.76, 15.75], [11.72, 9.05, 16.16], [12.86, 10.89, 16.48], [14.45, 9.5, 16.83], [8.13, 5.64, 16.98], [9.92, 7.28, 16.99], [11.5, 5.91, 17.48], [12.64, 7.69, 17.69], [5.86, 2.49, 31.78], [10.12, 1.07, 31.33], [8.92, 11.07, 31.44], [7.76, 1.1, 30.53], [1.41, 2.29, 30.43], [5.44, 0.89, 29.64], [9.7, 2.32, 29.18], [4.23, 3.33, 29.2], [3.12, 0.9, 28.79], [7.19, 9.85, 28.24], [0.77, 1.12, 27.92], [10.56, 11.07, 27.11], [9.31, 1.12, 26.87], [2.69, 2.37, 26.59], [7.05, 1.16, 25.82], [6.02, 11.15, 25.5], [4.7, 1.3, 24.91], [3.54, 3.66, 24.47], [8.94, 10.1, 24.47], [2.38, 1.3, 24.02], [11.88, 3.65, 23.41], [10.84, 1.14, 23.18], [4.16, 2.42, 22.29], [8.54, 1.16, 22.17], [7.32, 11.12, 21.67], [6.21, 1.17, 21.35], [10.53, 2.16, 20.74], [3.69, 1.01, 19.86], [8.24, 9.89, 19.22], [2.4, 3.45, 19.02], [1.31, 0.73, 19.14], [5.82, 2.75, 19.39], [15.1, 11.09, 19.47], [11.27, 6.23, 31.78], [4.71, 4.81, 31.33], [8.92, 3.59, 31.44], [2.36, 4.84, 30.53], [6.82, 6.03, 30.43], [10.84, 4.63, 29.64], [4.29, 6.06, 29.18], [9.63, 7.07, 29.2], [8.52, 4.64, 28.79], [7.19, 2.37, 28.24], [6.17, 4.86, 27.92], [10.56, 3.59, 27.11], [3.9, 4.86, 26.87], [8.09, 6.11, 26.59], [12.46, 4.9, 25.82], [6.02, 3.66, 25.5], [10.1, 5.04, 24.91], [8.95, 7.4, 24.47], [8.94, 2.61, 24.47], [7.79, 5.04, 24.02], [6.45, 7.38, 23.45], [5.46, 4.83, 23.13], [9.84, 6.07, 22.32], [3.15, 4.95, 22.16], [7.55, 3.8, 21.61], [11.79, 4.74, 20.99], [5.06, 6.23, 20.85], [8.06, 3.52, 18.42], [8.09, 1.53, 19.71], [8.63, 7.31, 19.85], [6.89, 5.4, 19.3], [10.19, 4.55, 18.9], [4.55, 4.8, 18.43], [5.86, 9.98, 31.78], [10.12, 8.55, 31.33], [14.32, 7.33, 31.44], [7.76, 8.58, 30.53], [12.22, 9.77, 30.43], [5.44, 8.37, 29.64], [9.7, 9.8, 29.18], [15.04, 10.81, 29.2], [13.92, 8.38, 28.79], [12.59, 6.11, 28.24], [11.57, 8.6, 27.92], [5.16, 7.33, 27.11], [9.31, 8.61, 26.87], [13.49, 9.85, 26.59], [7.05, 8.64, 25.82], [11.42, 7.4, 25.5], [4.7, 8.78, 24.91], [14.35, 11.15, 24.47], [3.54, 6.35, 24.47], [13.19, 8.78, 24.02], [11.89, 11.11, 23.52], [10.86, 8.59, 23.15], [15.02, 9.83, 22.14], [8.51, 8.63, 22.24], [12.75, 7.41, 21.67], [6.34, 8.59, 21.09], [10.33, 10.1, 21.02], [14.31, 8.42, 19.64], [13.57, 6.05, 19.59], [12.6, 10.35, 18.97], [11.19, 6.81, 19.49], [5.73, 9.26, 18.68], [10.51, 9.05, 18.61]], "relaxed_positions_A": [[2.81, 2.64, 6.62], [6.5, 3.91, 6.78], [4.78, 0.12, 6.96], [3.6, 4.36, 7.46], [2.76, 0.44, 7.43], [4.44, 2.13, 7.72], [0.67, 0.78, 7.89], [1.76, 2.59, 8.4], [5.39, 3.92, 8.67], [7.19, 5.24, 9.03], [3.32, 1.4, 9.32], [1.75, 0.03, 9.71], [5.41, 1.71, 9.86], [3.62, 3.43, 10.0], [2.06, 2.02, 10.43], [6.33, 3.84, 10.73], [2.71, 5.18, 11.05], [3.63, 0.9, 11.37], [4.77, 2.7, 11.67], [0.93, 1.3, 12.11], [2.7, 3.01, 12.23], [4.48, 4.72, 12.35], [6.04, 3.31, 12.8], [7.18, 5.11, 13.1], [2.7, 0.85, 13.42], [4.47, 2.18, 13.73], [3.34, 4.0, 14.04], [1.78, 2.6, 14.46], [5.4, 4.29, 14.61], [0.92, 0.39, 14.71], [7.49, 4.62, 15.17], [3.59, 0.78, 15.46], [5.4, 2.14, 15.75], [3.6, 3.49, 16.1], [4.76, 5.3, 16.47], [6.32, 3.9, 16.74], [10.8, 0.08, 17.0], [1.85, 1.71, 16.87], [3.23, 0.17, 17.68], [4.29, 1.97, 17.61], [5.51, 8.25, 6.62], [9.2, 9.52, 6.78], [7.49, 5.73, 6.96], [6.3, 9.97, 7.46], [5.46, 6.05, 7.43], [7.14, 7.74, 7.72], [3.37, 6.39, 7.89], [4.46, 8.2, 8.4], [8.09, 9.53, 8.67], [9.89, 10.85, 9.03], [6.03, 7.01, 9.32], [4.46, 5.64, 9.71], [8.11, 7.32, 9.86], [6.32, 9.04, 10.0], [4.76, 7.63, 10.43], [9.03, 9.46, 10.73], [5.41, 10.79, 11.05], [6.33, 6.51, 11.37], [7.47, 8.31, 11.67], [3.63, 6.91, 12.11], [5.4, 8.62, 12.23], [7.18, 10.33, 12.35], [8.75, 8.92, 12.79], [9.89, 10.73, 13.11], [5.41, 6.46, 13.42], [7.18, 7.8, 13.72], [6.04, 9.61, 14.04], [4.49, 8.21, 14.49], [8.1, 9.91, 14.6], [3.64, 6.01, 14.74], [10.18, 10.23, 15.18], [6.33, 6.4, 15.46], [8.13, 7.74, 15.71], [6.33, 9.07, 16.06], [7.41, 10.86, 16.52], [8.98, 9.51, 16.71], [13.51, 5.69, 16.98], [4.53, 7.31, 17.04], [6.07, 5.92, 17.52], [7.35, 7.57, 17.66], [8.21, 2.64, 6.62], [11.91, 3.91, 6.78], [10.19, 0.12, 6.96], [9.0, 4.36, 7.46], [8.17, 0.44, 7.43], [9.84, 2.13, 7.72], [6.07, 0.78, 7.89], [7.16, 2.59, 8.4], [10.79, 3.92, 8.67], [12.59, 5.24, 9.03], [8.73, 1.4, 9.32], [7.16, 0.03, 9.71], [10.81, 1.71, 9.86], [9.03, 3.43, 10.0], [7.47, 2.02, 10.43], [11.73, 3.84, 10.73], [8.11, 5.18, 11.05], [9.03, 0.9, 11.37], [10.17, 2.7, 11.67], [6.33, 1.3, 12.11], [8.11, 3.01, 12.23], [9.88, 4.72, 12.35], [11.44, 3.31, 12.79], [12.59, 5.12, 13.09], [8.1, 0.84, 13.44], [9.88, 2.18, 13.73], [8.75, 3.98, 14.05], [7.19, 2.59, 14.49], [10.81, 4.3, 14.59], [6.34, 0.38, 14.76], [12.88, 4.64, 15.15], [9.02, 0.79, 15.49], [10.81, 2.14, 15.76], [9.05, 3.45, 16.11], [10.17, 5.28, 16.47], [11.73, 3.91, 16.73], [5.34, 0.05, 17.03], [7.17, 1.67, 17.04], [8.75, 0.34, 17.59], [10.03, 1.99, 17.81], [10.91, 8.25, 6.62], [14.61, 9.52, 6.78], [12.89, 5.73, 6.96], [11.71, 9.97, 7.46], [10.87, 6.05, 7.43], [12.54, 7.74, 7.72], [8.77, 6.39, 7.89], [9.86, 8.2, 8.4], [13.5, 9.53, 8.67], [15.29, 10.85, 9.03], [11.43, 7.01, 9.32], [9.86, 5.64, 9.71], [13.51, 7.32, 9.86], [11.73, 9.04, 10.0], [10.17, 7.63, 10.43], [14.43, 9.46, 10.73], [10.81, 10.79, 11.05], [11.73, 6.51, 11.37], [12.87, 8.31, 11.67], [9.03, 6.91, 12.11], [10.81, 8.62, 12.23], [12.58, 10.33, 12.35], [14.15, 8.93, 12.8], [15.27, 10.73, 13.11], [10.81, 6.46, 13.42], [12.59, 7.81, 13.74], [11.45, 9.6, 14.07], [9.89, 8.21, 14.47], [13.51, 9.91, 14.64], [9.05, 5.99, 14.71], [15.58, 10.24, 15.18], [11.72, 6.41, 15.45], [13.53, 7.76, 15.77], [11.71, 9.07, 16.17], [12.85, 10.89, 16.53], [14.44, 9.52, 16.83], [8.14, 5.63, 17.0], [9.96, 7.29, 16.95], [11.5, 5.91, 17.54], [12.66, 7.68, 17.73], [5.83, 2.56, 31.87], [10.08, 1.13, 31.42], [8.89, 11.13, 31.53], [7.73, 1.16, 30.62], [1.38, 2.35, 30.52], [5.4, 0.95, 29.73], [9.67, 2.38, 29.27], [4.2, 3.39, 29.29], [3.08, 0.96, 28.88], [7.16, 9.91, 28.32], [0.73, 1.18, 28.0], [10.53, 11.14, 27.2], [9.27, 1.19, 26.96], [2.65, 2.43, 26.68], [7.02, 1.23, 25.91], [5.99, 11.21, 25.59], [4.67, 1.37, 25.0], [3.51, 3.73, 24.56], [8.91, 10.16, 24.55], [2.35, 1.37, 24.1], [11.86, 3.73, 23.49], [10.82, 1.21, 23.26], [4.17, 2.49, 22.39], [8.51, 1.28, 22.23], [7.29, 11.15, 21.75], [6.18, 1.19, 21.36], [10.53, 2.12, 20.75], [3.7, 1.06, 20.02], [8.27, 9.9, 19.27], [2.39, 3.43, 19.01], [1.37, 0.73, 19.16], [5.88, 2.73, 19.38], [15.14, 11.05, 19.46], [11.24, 6.3, 31.87], [4.68, 4.87, 31.42], [8.89, 3.65, 31.53], [2.32, 4.9, 30.62], [6.78, 6.09, 30.52], [10.81, 4.69, 29.73], [4.26, 6.13, 29.27], [9.6, 7.13, 29.29], [8.49, 4.7, 28.88], [7.16, 2.43, 28.32], [6.14, 4.92, 28.0], [10.53, 3.66, 27.2], [3.87, 4.93, 26.96], [8.06, 6.17, 26.68], [12.42, 4.97, 25.91], [5.99, 3.73, 25.59], [10.07, 5.11, 25.0], [8.91, 7.47, 24.56], [8.91, 2.68, 24.55], [7.75, 5.11, 24.1], [6.4, 7.43, 23.53], [5.42, 4.88, 23.2], [9.82, 6.1, 22.43], [3.13, 5.02, 22.25], [7.48, 3.8, 21.7], [11.78, 4.75, 21.07], [5.06, 6.25, 20.87], [8.1, 3.51, 18.42], [8.09, 1.45, 19.67], [8.63, 7.3, 19.93], [6.92, 5.35, 19.34], [10.21, 4.51, 18.98], [4.56, 4.8, 18.48], [5.83, 10.04, 31.87], [10.08, 8.61, 31.42], [14.29, 7.39, 31.53], [7.73, 8.64, 30.62], [12.19, 9.83, 30.52], [5.4, 8.43, 29.73], [9.67, 9.87, 29.27], [15.01, 10.88, 29.29], [13.89, 8.44, 28.88], [12.56, 6.17, 28.32], [11.54, 8.66, 28.0], [5.12, 7.4, 27.2], [9.27, 8.67, 26.96], [13.46, 9.91, 26.68], [7.02, 8.71, 25.91], [11.39, 7.47, 25.59], [4.67, 8.85, 25.0], [14.32, 11.21, 24.56], [3.51, 6.42, 24.55], [13.16, 8.85, 24.1], [11.86, 11.19, 23.59], [10.83, 8.64, 23.21], [14.98, 9.97, 22.24], [8.46, 8.69, 22.31], [12.72, 7.43, 21.71], [6.25, 8.66, 21.19], [10.33, 10.09, 21.04], [14.37, 8.38, 19.68], [13.56, 6.02, 19.64], [12.61, 10.25, 18.99], [11.19, 6.8, 19.51], [5.77, 9.23, 18.68], [10.48, 9.01, 18.62]], "largest_force_eV_per_A": 0.029}, "notes_on_the_results": {"warnings": ["The joined cell has rearranged, moving an atom of Cu in Cu₆Sn₅ by 2.5 Å, and another search could end elsewhere.", "The crystals have begun to react or mix, and the values include that. These atoms have lost at least half of their shortest bonds to their own crystal, and are bonded to the other: 1 Cu of Cu₆Sn₅ (from Sn to Cr)."]}, "run_times": ["structure search with the learned potential PET-MAD and D3 (259 atoms): 1,221 s on 16 vCPUs (Intel Xeon).", "r²SCAN+rVV10 relaxation of a slab in our DFT code, 7 runs (99 to 259 atoms): 165 to 1,318 s each on 16 vCPUs (AMD EPYC, Intel Xeon).", "r²SCAN+rVV10 single point of a slab in our DFT code, 3 runs (259 atoms): 489 to 760 s each on 60 vCPUs (AMD EPYC, Intel Xeon).", "r²SCAN+rVV10 single point of a slab in our DFT code, 4 runs (99 to 160 atoms): 174 to 606 s each on 16 vCPUs (Intel Xeon)."]}